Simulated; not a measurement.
{"formula": "Sc2Pt3Sn", "space_group": "P-3m1", "property": "relaxed structure and formation energy", "method": {"name": "r²SCAN", "program": "our DFT code", "known_error": "On alloys and other crystals with few anions or none in our tests, it missed measured formation enthalpies by 0.05 eV per atom and volumes by 1.5% on average. Its competing phases and elements may have used any of our builds. Put on one zero, their energies agreed within 0.13 meV per atom in nine of ten, but about one magnetic run in fifty ended in another state."}, "notes": ["A learned potential took the relaxation's first steps, and DFT finished it. No distortion of lower symmetry was looked for, except any that an order of spins or orbitals brings, so the crystal may be unstable against one.", "The values with spin–orbit coupling rest on a further run, with no atom moved. All the others leave it out. In our tests on six compounds, our DFT code and VASP differed by 0.01 eV per atom on average in the coupling's effect on the formation energy.", "The hull is built from a list of measured and predicted phases of these elements, in the same method. Most of those were relaxed by a learned potential and then loosely by DFT, which in a few left the potential's cell as it was.", "In our tests the cohesive energies of 22 transition metals missed by 0.4 eV per atom on average, and a compound carries its elements' errors in proportion.", "The states at the Fermi level are averaged over about 0.1 eV.", "A label such as Sc1 counts that element's sites, in the structure's order.", "The formation energy is relative to hcp Sc (ferromagnetic in r²SCAN, unlike the real metal; the moments lower that metal by about 40 meV per Sc atom), fcc Pt and grey Sn.", "Our list of phases has no other structure of this formula, so none was compared.", "r²SCAN puts grey tin, the reference for Sn, about 0.1 eV per atom too far below white tin, the metal (against the real difference in Mehl et al., arXiv:2010.07168). So a metal's formation energy can be about 0.1 eV too high for each Sn atom, as our fit to measured intermetallics also finds, with a wide scatter. That changes its energy above the hull only where elemental Sn is a competing phase."], "structure": {"cell": {"a": 4.625, "c": 11.538}, "sites": [["Sc", "1a", 0, 0, 0], ["Sc", "1b", 0, 0, 0.5], ["Sc", "2d", "1/3", "2/3", 0.1713], ["Pt", "2c", 0, 0, 0.2418], ["Pt", "2d", "1/3", "2/3", 0.4286], ["Pt", "2d", "1/3", "2/3", 0.9302], ["Sn", "2d", "1/3", "2/3", 0.6699]], "relaxed_in": "r²SCAN", "before_relaxation": {"source": "a calculated one from the Alexandria database", "space_group": "P-3m1", "cell": {"a": 4.659, "c": 11.585}, "sites": [["Sc", "1a", 0, 0, 0], ["Sc", "1b", 0, 0, 0.5], ["Sc", "2d", "1/3", "2/3", 0.1712], ["Pt", "2c", 0, 0, 0.2413], ["Pt", "2d", "1/3", "2/3", 0.4288], ["Pt", "2d", "1/3", "2/3", 0.9299], ["Sn", "2d", "1/3", "2/3", 0.6706]]}}, "values": {"formation_energy_eV_per_atom": -1.072, "energy_above_hull_meV_per_atom": 91, "cohesive_energy_eV_per_atom": 5.8, "band_gap_eV": 0.0, "states_at_fermi_level_per_eV_per_atom": 0.47, "unenhanced_sommerfeld_coefficient_mJ_per_K2_per_mol_of_atoms": 1.1, "density_g_per_cm3": 12.34, "volume_Å3_per_atom": 17.81, "magnetic_order": "none", "formation_energy_with_spin_orbit_eV_per_atom": -1.032, "band_gap_with_spin_orbit_eV": 0.0, "states_at_fermi_level_with_spin_orbit_per_eV_per_atom": 0.47, "dimensions_of_bonding": 3, "is_polar": false, "nearest_neighbours_Å": {"Pt–Sn": 2.78, "Sc–Pt": 2.78}, "neighbours": {"Sc1": "8 Pt at 2.79 Å and 6 Sc at 3.32 Å", "Sc2": "8 Pt (6 at 2.79 and 2 at 2.98 Å) and 6 Sn at 3.31 Å", "Sc3": "8 Pt at 2.78 to 2.97 Å, 3 Sn at 3.24 Å and 3 Sc at 3.32 Å", "Pt1": "5 Sc (4 at 2.79 and 1 at 2.98 Å), 3 Sn at 2.86 Å and 3 Pt at 3.33 Å", "Pt2": "4 Sn (1 at 2.78 and 3 at 2.90 Å), 4 Sc (3 at 2.79 and 1 at 2.97 Å) and 3 Pt at 3.14 Å", "Pt3": "7 Sc (1 at 2.78, 3 at 2.79 and 3 at 2.92 Å), 1 Sn at 3.00 Å and 6 Pt (3 at 3.12 and 3 at 3.33 Å)", "Sn": "8 Pt at 2.78 to 3.00 Å and 6 Sc (3 at 3.24 and 3 at 3.31 Å)"}, "lowest_mixture_of_other_formulas": [{"formula": "ScPt2", "space_group": "I4_1/amd", "share_of_atoms": 0.5, "formation_energy_eV_per_atom": -1.218, "structure_is_from": "Alexandria"}, {"formula": "ScPtSn", "space_group": "F-43m", "share_of_atoms": 0.5, "formation_energy_eV_per_atom": -1.107, "structure_is_from": "OQMD"}], "energy_above_that_mixture_meV_per_atom": 91}, "notes_on_the_results": {"notes": ["The ScPtSn in the mixture lies 28 meV per atom below a measured form, which is in space group P-62c (COD 7222598).", "No lower state came from starting with parallel spins."]}, "run_times": {"relaxation_and_ground_state": ["The learned potential PET-MAD, first guess at the structure, which DFT may not use (12 atoms): 11 s on 4 vCPUs (AMD EPYC).", "Our DFT code, r²SCAN single point, 5 runs (12 atoms): from 6 s (144 k-points, light settings) to 16 s (540 k-points) on 4 vCPUs (AMD EPYC), summing to 49 s.", "Our DFT code, r²SCAN relaxation (12 atoms, 243 k-points, 5 steps): 8 s on 16 vCPUs (AMD EPYC).", "Our DFT code, r²SCAN single point with band energies (12 atoms, 243 k-points, bands at 139 k-points): 30 s on 16 vCPUs (AMD EPYC).", "Our DFT code, r²SCAN single point with density of states (12 atoms, 144 k-points, 1,152-point k-mesh for the density of states): 11 s on 16 vCPUs (AMD EPYC).", "Our DFT code, r²SCAN+SOC single point with density of states (12 atoms, 144 k-points, 1,152-point k-mesh for the density of states): 23 s on 16 vCPUs (AMD EPYC).", "Together these used 23 vCPU-minutes."]}}